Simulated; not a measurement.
{"property": "adsorption energy", "adsorbate": "BH3", "adsorbate_name": "borane", "adsorbate_formula": "H3B", "surface": "amorphous SiO₂ with 4.1 OH per nm²", "series": ["Adsorption of compounds of B on amorphous SiO₂ with 4.1 OH per nm², changing the ligands", "Adsorption of the compounds MH3 on amorphous SiO₂ with 4.1 OH per nm², changing the central atom M", "Adsorption of BH3 on hydroxylated amorphous oxides, changing the oxide", "Adsorption of BH3 on hydroxylated SiO₂, changing its form and face", "Adsorption of BH3 on the metals, nitrides and oxides that meet in selective deposition, changing the surface"], "definition": "The energy of the slab with one adsorbate, less those of the relaxed clean slab and the free adsorbate, so that a negative one means binding. It has no zero-point, thermal or spin–orbit term.", "method": "Plane-wave PAW DFT, with a dipole correction and Gaussian smearing of 0.01 eV, extrapolated to none. r²SCAN+rVV10 relaxed the slabs at a cutoff of 570 eV with the Γ point. rev-vdW-DF2, RPBE-D3, HSE06-D3 and ωB97M-V are self-consistent single points on those structures, at 510 eV (570 for ωB97M-V). D3 is the dftd3 library's, with zero damping for RPBE and Becke–Johnson damping for HSE06. The free adsorbate is in a box, at Γ. The DFT code's cutoffs are the middle of a smooth edge, and its single points have its search for lower electronic states. The slab's runs have no spin, and that with the adsorbate was tested for a magnetic state.", "slab": "The slab was cut from a glass that the learned potential PET-MAD-S 1.6 quenched from the melt, and that r²SCAN+rVV10 relaxed to zero stress. Its lower part is held, and the cut bonds there are capped with H or OH. That potential chose which silanols to condense, and annealed the top, and r²SCAN+rVV10 then chose among several forms. Its cell has 60 O, 29 Si and 12 H, and one adsorbate on one side, which is 0.69 per nm².", "search": "The learned potential PET-MAD with D3 proposed poses from 80 starts and 48 further moves, and a second search proposed other sites for a product. DFT took a few steps in 11 trials, and went on to relax 6. The search was for the whole molecule, and didn't look for its reactions, whose products may lie much lower. Starts were put in contact, so a barrier may lie between the gas and a structure here.", "known_errors": "Against 14 measured energies of small molecules on hydroxylated silica, r²SCAN+rVV10 failed our check. It missed them by 0.51 eV on average (95% of their mean), mostly binding too strongly, and changes between like cases by 0.30 eV (326%). The other methods' errors in the energies were 83% in rev-vdW-DF2, 78% in RPBE-D3, 101% in HSE06-D3 and 93% in ωB97M-V. All but one of those cases set a powder against the best site of a small patch of glass, which has deep hollows and strained Si. They leave out additions across a Si–O bond, by a rule made after the first results. On quartz, the one crystal, r²SCAN+rVV10's error was 5%. None of those adsorbates had B. In 76 adsorptions of molecules on silicon and, less often, its oxide and nitride, mostly weak ones, the mean differences from our values corrected to CCSD(T) were 8% (0.05 eV) for r²SCAN+rVV10, 10% for rev-vdW-DF2, 12% for ωB97M-V, 15% for RPBE-D3 and 17% for HSE06-D3. In 70 random cases, two searches that were at least as thorough as this one differed by over 0.05 eV in five (by up to 1.2 eV, or about 50%), and in a sixth only one of them found a minimum with the molecule whole. So a lower structure is missed in a few per cent or more. In 25 cases, 1.3 to 2 times the area moved the energy by 0.02 eV on average (1%), and 0.19 at most. In 27 cases on nine crystalline faces, a slab half as thick again moved it by 0.01 eV on average (1%) and 0.08 at most, but on rutile TiO₂(110) the thickness moved it by up to 0.3 eV (12%). ", "notes": ["This is one patch of 1.5 nm² of one glass, whose sites differ from each other and from other patches'. It has strained small rings, and hollows about 5 Å deep.", "The energies count from a single molecule, but its vapour can be largely dimers or larger clusters, from which it would bind less strongly.", "The energies here count from a higher, metastable form."], "adsorption_energy_eV": {"r²SCAN+rVV10": -1.03, "rev-vdW-DF2": -0.94, "RPBE-D3": -0.84, "HSE06-D3": -1.01, "ωB97M-V": -0.91}, "agreement": "The 5 functionals agree on the sign. They span 0.19 eV, or 18% of r²SCAN+rVV10's value.", "the_same_from_half_of_B2H6_eV": {"r²SCAN+rVV10": 0.05, "rev-vdW-DF2": 0.08, "RPBE-D3": 0.17, "HSE06-D3": 0.08, "ωB97M-V": 0.05}, "lower_product_from_another_start": {"about": "So in r²SCAN+rVV10 the whole adsorbate is at best metastable. The barrier to this wasn't calculated and may be high, and other products may lie lower.", "binding": "It is split into BH2 (bonded to the surface's O) and H (bonded to the surface's Si). Within the adsorbate 1 B–H bond opened. Within the slab 1 Si–O bond opened.", "energy_from_the_same_zero_eV": {"r²SCAN+rVV10": -1.34, "rev-vdW-DF2": -1.4, "RPBE-D3": -1.46, "HSE06-D3": -1.41, "ωB97M-V": -1.31}}, "log10_of_the_desorption_rate_per_s": {"about": "Only an estimate, which takes the binding energy for the barrier. Its prefactor of 1e15 per second is assumed, and could be off by two or three powers of ten. Each 0.1 eV of error in the energy is about another, and r²SCAN+rVV10 mostly binds too strongly, so the true rate is probably higher, and may lie outside the range. A reaction may come first.", "150 °C": {"r²SCAN+rVV10": 3, "range_over_the_functionals": [3, 5]}, "300 °C": {"r²SCAN+rVV10": 6, "range_over_the_functionals": [6, 8]}}, "in_r²SCAN+rVV10": {"geometry": {"about": "A bond here is a distance within 0.4 Å of the sum of two covalent radii, or 0.3 Å with H.", "binding": "Its B is bonded to 1 O of the surface.", "bonds_to_the_surface": {"adsorbate B (which had bonds to 3 H) to surface O (which had bonds to 1 H and 1 Si)": {"ang": [1.65], "bond_index_ICOBI": [0.61]}}, "height_of_its_lowest_B_over_the_outermost_O_ang": 1.27, "its_most_changed_bonds_free_and_adsorbed_ang": {"B–H": [[1.19, 1.226], [1.19, 1.204], [1.191, 1.198]]}, "angles_free_and_adsorbed_deg": {"at its bonded B": [[120.0, 120.0, 120.0], [112.6, 113.6, 115.6]]}, "largest_move_in_the_slab_but_for_H_ang": {"O": 0.25}, "shortest_distance_to_its_periodic_images_ang": 10.21}, "parts_of_the_energy_eV": {"straining_the_slab": 0.2, "straining_the_adsorbate": 0.54, "joining_the_two_in_those_shapes": -1.77}, "rVV10's_term_within_the_whole_eV": -0.1, "bader_charges_e": {"net_on_the_adsorbate's_atoms": -0.03, "at_its_closest_bonds_before_and_after": {"adsorbate B (which had bonds to 3 H)": [1.93, 1.94], "surface O (which had bonds to 1 H and 1 Si)": [-1.49, -1.52]}}, "dipole_of_the_free_adsorbate_debye": 0.0, "shift_of_the_vacuum_level_on_adsorption_eV": 0.52, "vibrations": {"about": "Harmonic and unscaled. The slab is fixed but for atoms bonded to the adsorbate (unless 6.5 or more times as heavy as their partner), so some modes are partly the slab's. The zero-point change is with all of it fixed. The adsorbed list has only modes with over 12% of their kinetic energy on the adsorbate. Modes against the surface are rough, and those under 100 cm⁻¹ aren't listed.", "free_per_cm": [2690, 2689, 2552, 1195, 1195, 1156], "adsorbed_per_cm": [2579, 2510, 2352, 1219, 1187, 1182, 1050, 938, 811, 716, 436, 264, 251, 190], "change_of_zero_point_energy_on_adsorption_eV": 0.15}, "other_relaxed_structures": [{"binding": "Its B is bonded to 1 O of the surface.", "closest_bonds": ["adsorbate B (which had bonds to 3 H) to surface O (which had bonds to 1 H and 1 Si), 1.63 Å"], "energy_from_the_same_zero_eV": -1.0}], "structure": {"about": "In Å, from the slab's nearest atom, with z along the outward normal.", "cell_ang": [[12.048, 0.0, 0.0], [-0.184, 12.041, 0.0], [0.0, 0.0, 28.0]], "adsorbate": ["B 0.99 -0.36 1.27", "H 2.10 -0.01 0.88", "H 0.58 0.31 2.17", "H 0.89 -1.55 1.42"], "nearest_atoms_of_the_slab": ["O 0.00 0.00 0.00", "H 3.14 -1.47 0.44", "H 0.14 0.98 -0.22", "H 1.69 2.17 -0.07", "O 3.59 -2.01 -0.22", "O 1.20 -1.96 -1.39", "Si -0.11 -1.01 -1.29", "O 0.82 2.31 -0.48", "O 3.55 2.57 -0.20", "H 4.33 2.13 0.16", "Si 2.79 -2.16 -1.61", "O -1.31 -2.05 -1.10", "O 3.21 -1.02 -2.67"]}}, "orbital_levels_from_the_vacuum_eV": {"about": "A thin slab's edges differ from a thick crystal's, and may be those of either face. An empty level within 1.2 eV of the vacuum is left out.", "r²SCAN+rVV10": {"clean_slab_over_the_whole_zone": {"highest_filled": -8.15, "lowest_empty": -1.94}, "free_adsorbate": {"highest_filled": -8.79, "lowest_empty": -2.52}, "with_the_adsorbate_on_the_mesh": {"highest_filled": -7.66, "lowest_empty": -2.41, "shares_of_those_on_the_adsorbate": [0.83, 0.01]}}, "HSE06": {"clean_slab_over_the_whole_zone": {"highest_filled": -9.09, "lowest_empty": -1.75}, "free_adsorbate": {"highest_filled": -9.52, "lowest_empty": -2.35}, "with_the_adsorbate_on_the_mesh": {"highest_filled": -8.35, "lowest_empty": -2.2, "shares_of_those_on_the_adsorbate": [0.84, 0.01]}}}, "runs_below": "They are those on the slab with its adsorbate, and any that ran out of memory. The references' had like inputs, and are left out with their warnings. The first steps were stopped after six on purpose, which the DFT code can call a failure.", "run_times": ["search for poses with the learned potential PET-MAD-S 1.6.0 and D3 (105 atoms): 1,045 s on 16 vCPUs (Intel Xeon).", "r²SCAN+rVV10 first steps from several poses in the DFT code, 4 runs (105 atoms): 48 to 237 s each on 8 vCPUs (AMD EPYC).", "r²SCAN+rVV10 relaxation, 5 runs (105 atoms): 58 to 288 s each on 8 vCPUs (AMD EPYC, Intel Xeon).", "relaxations with a learned potential, and not DFT (105 atoms): 21 s on one shared H100.", "r²SCAN+rVV10 forces at displaced structures, for vibrations, in the DFT code (105 atoms): 617 s on 8 vCPUs (AMD EPYC).", "r²SCAN+rVV10 single point, 3 runs (105 atoms): 59 to 132 s each on 8 vCPUs (AMD EPYC).", "rev-vdW-DF2 and RPBE single points, 2 runs (105 atoms): 23 to 24 s each on 8 vCPUs (AMD EPYC).", "HSE06 single point, 2 runs (105 atoms): 11 s each on one H200.", "ωB97M-V single point, 2 runs (105 atoms): 15 s each on one H200."]}